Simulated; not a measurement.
{"formula": "CsRb2CdCl5", "space_group": "I4/mcm", "property": "electric field gradients and quadrupole couplings", "method": {"name": "r²SCAN+rVV10", "program": "dft", "known_error": "In our tests on 74 crystals, 83 quadrupole couplings of various elements lay typically 10% from the measured ones, and within 25% four times in five, though small ones can be far off."}, "notes": ["The gradients are for atoms at rest. Vzz is the tensor's principal value of largest size. A coupling is the size of eQVzz/h, for the isotope's tabulated quadrupole moment Q (Stone, IAEA, INDC(NDS)-0833, 2021). A site's number counts its element's sites in the structure's order.", "The remaining notes are on the crystal's structure and ground state.", "The gap of a halide in r²SCAN+rVV10 is typically 25 to 35% too narrow, by our tests."], "structure": {"cell": {"a": 8.742, "c": 14.898}, "sites": [["Cs", "4a", 0, 0, 0.25], ["Rb", "8h", 0.1569, 0.6569, 0], ["Cd", "4b", 0, 0.5, 0.25], ["Cl", "4c", 0, 0, 0], ["Cl", "16l", 0.1534, 0.6534, 0.3546]], "relaxed_in": "r²SCAN+rVV10", "starting_structure": "a calculated one from the Alexandria database"}, "values": {"sites": {"Cs": {"Vzz_1e21_V_per_m2": -3.51, "asymmetry": 0.0, "isotope": "133Cs", "quadrupole_coupling_size_MHz": 0.291, "highest_NQR_line_MHz": 0.062}, "Rb": {"Vzz_1e21_V_per_m2": -4.12, "asymmetry": 0.09, "isotope": "87Rb", "quadrupole_coupling_size_MHz": 13.3, "highest_NQR_line_MHz": 6.66}, "Cd": {"Vzz_1e21_V_per_m2": -4.0, "asymmetry": 0.0}, "Cl1": {"Vzz_1e21_V_per_m2": 0.06, "asymmetry": 0.0, "Vzz_axis": "along c", "isotope": "35Cl", "quadrupole_coupling_size_MHz": 0.118, "highest_NQR_line_MHz": 0.059}, "Cl2": {"Vzz_1e21_V_per_m2": 9.77, "asymmetry": 0.06, "Vzz_axis": "towards a neighbouring Cd", "isotope": "35Cl", "quadrupole_coupling_size_MHz": 19.3, "highest_NQR_line_MHz": 9.66}}}, "ground_state": {"method": "r²SCAN+rVV10", "program": "dft", "energy_above_hull_meV_per_atom": 28, "magnetic_order": "none"}, "notes_on_the_results": {"notes": ["By Löwdin's projections, Cl1's p orbital along the axis of Vzz holds 1.89 electrons, and the two across it 1.93 each on average; Cl2's p orbital along the axis of Vzz holds 1.82 electrons, and the two across it 1.92 each on average. These counts move charge from anions to cations, so they compare only between sites with like neighbours, and to about 0.03 electron. In our tests an imbalance of under 0.2 electron followed the gradient poorly."]}, "run_times": {"this_property": ["r²SCAN+rVV10 single point with electric field gradients (18 atoms, 75 k-points): 40 s on 4 vCPUs (Intel Xeon).", "r²SCAN+rVV10 single point (18 atoms, 75 k-points): 51 s on 4 vCPUs (Intel Xeon).", "Together these used 6.1 vCPU-minutes."]}}